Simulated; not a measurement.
{"formula": "In2O3", "space_group": "Pnma", "property": "orbital make-up of the electronic states", "method": {"name": "r²SCAN, with Löwdin's projections of the states", "program": "our DFT code", "known_error": "In our tests on 61 crystals, our DFT code and VASP agreed within 0.05 eV on a centre and 1 point on a share nine times in ten, but another choice of orbitals often changes a share by 10 to 60% of itself, and typically moves a centre by 0.1 eV, or by 0.3 for an early metal's d and 0.7 for a metal's p."}, "notes": ["Our DFT code projects the states on free atoms' orbitals, made orthogonal by Löwdin's method, and our own script averages over energy, so counts and shares are approximate.", "A shell's centre is the mean energy of the middle 80% of its filled states, over all its element's atoms, and its marks are the means around their 10% and 90% points. Its count includes its share of the bonds, so a formally empty shell has one too.", "What a shell has below the lowest energy that is counted, as in the 2s bands of N, O and F, is left out, so its count can be short.", "Energies are from the valence-band top, and states are counted down to −12 eV, or −17 for In 5s. A shell may have gaps between its marks, so its centre is a mean and needn't be a level. Weight in a distant band can pull a mark far out, and the centre too.", "The shares of the highest filled and the lowest empty state are means over any states that are degenerate with them. Those within 0.3 eV can differ, since a flatter band nearby can outweigh that state.", "The rest of the states lies in shells that aren't named, such as most elements' outer s, or in no orbital, as between the atoms.", "These states are calculated without spin–orbit coupling, which would split In 5p.", "The remaining notes are on the crystal's structure and ground state.", "The gap of an oxide of Zn, Cd, In or tetravalent Sn in r²SCAN is often half the real one."], "caution": "Some of these results are doubtful; see the notes after them.", "values": {"filled_shells": {"In 5s": {"electrons_per_atom": 0.6, "centre_eV": -4.66, "lower_mark_eV": -5.6, "upper_mark_eV": -2.6}, "In 5p": {"electrons_per_atom": 0.7, "centre_eV": -2.95, "lower_mark_eV": -4.8, "upper_mark_eV": -1.2}, "O 2p": {"electrons_per_atom": 4.9, "centre_eV": -1.88, "lower_mark_eV": -4.6, "upper_mark_eV": -0.3}}, "shares_within_0.3_eV_of_the_valence_band_top_percent": {"O 2p": 96, "In 5p": 1, "the rest": 3}, "shares_within_0.3_eV_of_the_conduction_band_bottom_percent": {"In 5s": 54, "O 2p": 15, "In 5p": 5, "the rest": 26}, "shares_of_the_highest_filled_state_percent": {"O 2p": 96, "the rest": 4}, "shares_of_the_lowest_empty_state_percent": {"In 5s": 61, "O 2p": 8, "In 5p": 2, "the rest": 28}}, "structure": {"cell": {"a": 5.733, "b": 3.162, "c": 13.083}, "sites": [["In", "4c", 0.2022, 0.25, 0.1863], ["In", "4c", 0.2607, 0.25, 0.9465], ["O", "4c", 0.0181, 0.25, 0.4078], ["O", "4c", 0.1505, 0.25, 0.7766], ["O", "4c", 0.3802, 0.25, 0.5669]], "relaxed_in": "r²SCAN", "starting_structure": "a calculated one from the Open Quantum Materials Database"}, "ground_state": {"method": "r²SCAN", "program": "our DFT code", "energy_above_hull_meV_per_atom": 223, "magnetic_order": "none"}, "notes_on_the_results": {"notes": ["At the conduction-band bottom the band is so light that few k-points lie near it, so the shares within 0.3 eV of it may be off by 10 points.", "The remaining notes are on the crystal's structure and ground state.", "The crystal lies 223 meV per atom above another structure of this formula, a measured one (COD 2310009) in space group Ia-3."]}, "run_times": {"this_property": ["Our DFT code, r²SCAN single point with density of states (20 atoms, 135 k-points, 900-point k-mesh for the density of states): 29 s on 16 vCPUs (AMD EPYC)."]}}